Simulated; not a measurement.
{"formula": "C9H7FeO4", "space_group": "P-1", "property": "band gap", "method": {"name": "HSE06, without phonons or spin–orbit coupling, but for the values that name the coupling", "program": "dft", "known_error": ""}, "notes": ["If this gap lies between the filled and the empty d levels of Fe, HSE06 may overstate it, since in pyrite it sets such levels over 1 eV farther apart than GW does (Zhang and Jiang, 2021, Front. Chem. 9, 747972).", "HSE06's band edges were sought on its k-mesh, at points where the ground state's bands lie at or near their edges, and where its own levels pointed to a narrower gap. So a place that symmetry doesn't fix is usually taken from those bands, and is only rough.", "Coordinates of k are in the reciprocal axes of the conventional cell."], "values": {"band_gap_eV": 3.16, "gap_type": "indirect, but nearly direct", "valence_top_at": "zone-boundary point k = (0, 0, 0.5)", "conduction_bottom_at": "near k = (0.27, −0.09, 0.21)", "least_direct_gap_eV": 3.19, "least_direct_gap_at": "near k = (0.27, −0.09, 0.21)", "band_gap_with_spin_orbit_eV": 3.16}, "structure": {"cell": {"a": 6.449, "b": 6.648, "c": 9.909, "alpha": 88.9, "beta": 87.16, "gamma": 74.06}, "sites": [["Fe", "2i", 0.0013, 0.4863, 0.3743], ["H", "2i", 0.1071, 0.4787, 0.8954], ["H", "2i", 0.178, 0.8014, 0.7539], ["H", "2i", 0.1693, 0.0342, 0.3948], ["H", "2i", 0.1719, 0.0232, 0.9816], ["H", "2i", 0.3845, 0.9538, 0.0977], ["H", "2i", 0.411, 0.8169, 0.942], ["H", "2i", 0.4512, 0.2607, 0.3473], ["C", "2i", 0.0038, 0.4215, 0.1715], ["C", "2i", 0.033, 0.7506, 0.7545], ["C", "2i", 0.1489, 0.1644, 0.3251], ["C", "2i", 0.1669, 0.6027, 0.4873], ["C", "2i", 0.1893, 0.2756, 0.6485], ["C", "2i", 0.2129, 0.4402, 0.2028], ["C", "2i", 0.2983, 0.8962, 0.0223], ["C", "2i", 0.3, 0.2815, 0.2992], ["C", "2i", 0.3247, 0.5899, 0.1476], ["O", "2i", 0.1918, 0.752, 0.0847], ["O", "2i", 0.3013, 0.6926, 0.4759], ["O", "2i", 0.3112, 0.1162, 0.6679], ["O", "2i", 0.4831, 0.4321, 0.8446]], "relaxed_in": "r²SCAN+rVV10", "starting_structure": "a measured one from the Crystallography Open Database"}, "ground_state": {"method": "r²SCAN+rVV10", "program": "dft", "energy_above_hull_meV_per_atom": 270, "band_gap_eV": 2.14, "magnetic_order": "none"}, "notes_on_the_results": {"notes": ["Spin–orbit coupling doesn't change the gap in r²SCAN on this structure, and so is taken not to change HSE06's."]}, "run_times": {"this_property": ["HSE06 single point with band energies (42 atoms, 24 k-points, bands at 7 k-points): 30 s on 16 vCPUs (Intel Xeon).", "r²SCAN single point, 2 runs (42 atoms): 6 s (24 k-points) and 12 s (100 k-points) on 16 vCPUs (AMD EPYC).", "r²SCAN single point with band energies, 3 runs (42 atoms, 24 k-points): from 11 s (bands at 30 k-points) to 21 s (bands at 134 k-points) on 16 vCPUs, summing to 46 s.", "r²SCAN+SOC single point with band energies (42 atoms, 24 k-points, with a search for the band edges over many further k-points): 17 s on 16 vCPUs (AMD EPYC).", "Together these used 30 vCPU-minutes.", "Of these, the runs added for a study of the band edges with spin–orbit coupling (methods run: r²SCAN, r²SCAN+SOC) used 22 vCPU-minutes.", "A calculation may also rest on runs that weren't added for it."]}}